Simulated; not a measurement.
{"material": "amorphous SiO₂/largely crystalline HfO₂ with an oxide layer of 75% Pr and 25% Sr", "family": "dipole layers between amorphous silica and largely crystalline hafnia", "design": {"dopant": "Sr", "codopant": "Pr", "share": 75}, "added_cations_1e14_per_cm2": {"Pr": 5.44, "Sr": 1.81}, "method": "Learned potentials made this structure. NEP89 quenched the two films, and PET-MAD relaxed them, and then, with every mass set to 25 u, melted the middle of the stack at 5000 K, held it at 3200 K for 4.5 ps, cooled it to 1400 K in 9 ps and then to 100 K, and relaxed it. r²SCAN in our DFT code at 500 eV (PAW, Γ point, dipole correction) then relaxed it for up to 12 steps, towards 0.12 eV/Å. Atoms tagged 0 stayed where the potentials put them, and those tagged 2 moved as one body. The undoped stacks' and crystalline oxides' values were calculated beforehand in our DFT code, with the same PAW files. A threshold shift is the vacuum step of a blank, which is the same stack with a layer of HfO₂, less this stack's. The learned potential is poor for open 4f shells, so it melted La in place of Pr, and only the DFT relaxation tells the two apart. There Pr is trivalent, with its 4f electrons held in the core, so their levels are left out of the gap.", "check_against_measurements": "This method missed its check: for six elements, differences between mean shifts were 0.32 V off, where 0.25 was allowed and predicting no change gives 0.44. That supports a large change's direction, and not its size. The other quantities are unchecked. No measured shift was compared for Pr. Measured with Sr alone, in other stacks: the most negative of five caps of unknown dose (Kirsch et al., Applied Physics Letters, 2008), whose shifts were 0.25 to 0.6 V in size (Sivasubramani et al., VLSI Symposium 2007).", "limits": "There is no silicon channel, gate metal or fixed charge, and the layer was put at the interface by hand. The potentials have no explicit long-range electrostatics. PET-MAD's energies favour large dipoles more than r²SCAN's do, so it probably exaggerates differences between layers. The slab's free faces can set its gap. The melt's height is fixed by an assumed volume for each oxide, which the added thickness mostly repeats.", "note": "This is one small glass. Its step scatters from glass to glass by 0.6 to 1.2 V, depending on the layer, so only the mean of many is a prediction. A state's shares are as our DFT code divides it among the atoms, and another division would give other shares.", "caution": "Some of these results are doubtful; see the notes after them.", "zero_of_the_shifts": "The blank only adds HfO₂ to HfO₂, which should shift nothing, yet its vacuum step lies 0.26 ± 0.05 V from that of the stack with no layer, for an unknown cause. So the zero of these shifts is unsure by about that much, and those from the blank were mostly more negative than the measured ones.", "threshold_shift_of_all_cells_V": {"mean": -0.801, "standard_error": 0.067, "cells": 128, "mean_from_the_stack_with_no_layer": -0.536}, "r2SCAN": {"vacuum_step_hafnia_less_silica_eV": -1.569, "slab_gap_eV": 3.674, "highest_filled_state_shares": {"O": 0.96, "Si": 0.03, "Hf": 0.0, "Pr": 0.01, "Sr": 0.01}, "lowest_empty_state_shares": {"O": 0.51, "Si": 0.01, "Hf": 0.18, "Pr": 0.29, "Sr": 0.02}, "threshold_shift_V": 0.34, "largest_force_left_eV_per_angstrom": 2.532, "dopants": {"Pr": {"effective_coordination_number": 5.21, "oxygen_bond_angstrom": 2.41, "share_of_its_oxygens_on_Si": 0.69, "share_of_its_oxygens_on_Hf": 0.31}, "Sr": {"effective_coordination_number": 4.59, "oxygen_bond_angstrom": 2.587, "share_of_its_oxygens_on_Si": 1.0, "share_of_its_oxygens_on_Hf": 0.0}}, "Si_O_Si_bridges": 41, "oxygens_on_one_Si": 15, "O_O_bonds": 0}, "structure_from_the_learned_potentials": {"cell_angstrom": [10.5, 10.5, 29.0], "elements": "O Si O O Si Si O O O O O Si O Si O Si O O Si O O O O Si Si O Si O Si O Si O O O Si Si O O Si O O O Si O Si O Si Si Si O O O Si Si O O O Si O O O O O O O Si O O O O O O O O O Hf Hf O O O O O O O O Hf O O O O O O O Hf O O O O O O Hf Hf O O O O Hf O Hf Hf O O O Hf Hf O O O O Hf O O O Hf O Hf O O O Hf Hf Hf O Hf O Hf O Hf Hf Hf Hf O O Hf O O O O O Pr Pr Pr O Sr Pr Pr Sr Pr O O O O O", "tags": "1000001100100110001011011011110010101011100100010011000011100010000010102122111222221221122212122111122111111221111212211121222222222211112211111111111111111111111", "positions_angstrom": [[8.599, 9.428, 9.427], [5.124, 1.172, 6.032], [5.323, 3.706, 8.37], [8.865, 1.651, 5.734], [7.66, 2.62, 6.253], [10.136, 1.412, 6.705], [8.558, 0.819, 12.312], [3.361, 0.44, 10.25], [8.237, 4.099, 6.001], [4.528, 6.225, 8.376], [1.265, 2.262, 10.066], [8.641, 9.618, 7.861], [7.549, 8.554, 5.01], [6.516, 9.05, 14.791], [7.131, 6.83, 11.557], [0.167, 6.698, 8.396], [8.772, 8.165, 7.159], [3.753, 8.69, 8.836], [2.742, 9.871, 9.173], [9.89, 0.076, 7.583], [9.363, 1.199, 10.023], [4.931, 8.549, 11.679], [0.75, 8.021, 7.599], [0.461, 8.316, 10.878], [2.366, 1.532, 11.008], [2.434, 0.303, 7.895], [6.404, 8.187, 11.099], [7.178, 9.659, 11.305], [4.035, 4.152, 11.285], [3.335, 4.418, 9.793], [5.025, 7.752, 8.42], [9.002, 6.321, 5.191], [6.189, 1.808, 10.065], [10.246, 2.674, 7.733], [8.369, 0.866, 13.937], [6.013, 2.256, 8.566], [3.307, 5.152, 12.303], [3.163, 4.462, 6.972], [10.186, 2.494, 9.489], [5.624, 4.208, 11.386], [9.9, 9.321, 11.518], [3.552, 1.296, 5.651], [1.809, 5.321, 6.67], [1.833, 0.717, 12.274], [9.44, 5.14, 6.219], [1.423, 5.681, 8.223], [2.34, 0.419, 6.285], [6.054, 2.544, 15.13], [8.935, 7.883, 5.551], [7.305, 10.165, 7.137], [1.495, 9.204, 9.967], [9.51, 1.607, 14.78], [4.047, 4.688, 8.364], [1.264, 8.144, 6.05], [5.156, 1.198, 7.669], [0.493, 4.634, 5.95], [6.23, 7.886, 9.454], [8.752, 10.339, 10.88], [9.722, 3.898, 10.137], [9.471, 5.82, 7.697], [0.996, 1.225, 5.88], [10.416, 8.448, 5.146], [1.246, 7.505, 12.025], [2.024, 6.709, 5.804], [6.22, 2.295, 5.541], [6.49, 9.203, 6.089], [7.465, 2.416, 7.857], [5.609, 8.139, 6.944], [10.331, 7.08, 9.921], [2.268, 9.375, 5.763], [7.024, 1.856, 13.936], [5.518, 10.246, 5.354], [4.393, 5.113, 23.94], [0.212, 1.675, 20.22], [6.877, 10.362, 22.173], [8.352, 3.362, 23.559], [9.428, 6.814, 19.877], [2.664, 3.506, 18.382], [2.749, 10.157, 18.214], [1.628, 3.359, 22.174], [4.395, 8.611, 23.937], [6.874, 3.363, 22.177], [9.6, 3.371, 21.972], [4.396, 1.612, 23.937], [8.229, 5.152, 19.948], [5.762, 5.113, 22.467], [4.353, 10.364, 21.98], [2.946, 1.59, 19.931], [2.463, 10.042, 14.69], [1.628, 6.859, 22.176], [1.953, 1.607, 23.987], [9.647, 1.614, 23.926], [5.315, 10.485, 18.375], [0.514, 5.11, 22.459], [2.927, 8.587, 20.218], [7.207, 8.614, 23.988], [1.952, 5.107, 23.989], [8.199, 1.637, 20.077], [5.715, 6.862, 18.389], [8.23, 8.354, 19.535], [1.526, 1.645, 18.422], [0.517, 8.608, 22.457], [4.349, 6.864, 21.981], [5.493, 5.15, 20.336], [5.482, 8.672, 20.233], [6.258, 1.676, 16.49], [6.693, 1.65, 18.582], [6.157, 9.041, 16.403], [6.568, 8.823, 18.354], [0.518, 1.608, 22.456], [7.208, 1.611, 23.987], [7.87, 10.455, 18.295], [2.991, 5.183, 20.225], [9.313, 10.373, 19.767], [4.091, 3.39, 19.876], [1.953, 8.61, 23.987], [0.138, 3.489, 18.167], [6.876, 6.862, 22.177], [1.63, 10.36, 22.171], [1.598, 5.164, 18.785], [7.994, 3.242, 18.148], [5.463, 3.45, 18.404], [9.646, 5.115, 23.933], [9.372, 3.303, 19.803], [9.648, 8.611, 23.928], [8.353, 6.86, 23.561], [4.348, 3.368, 21.982], [9.6, 6.863, 21.972], [7.206, 5.112, 23.99], [3.098, 3.358, 23.566], [8.354, 10.361, 23.557], [5.765, 1.612, 22.466], [9.603, 10.363, 21.972], [3.1, 10.358, 23.563], [0.194, 8.592, 20.343], [6.75, 5.064, 18.554], [5.469, 1.64, 20.314], [4.216, 6.874, 19.856], [3.1, 6.858, 23.566], [5.766, 8.613, 22.465], [4.025, 10.358, 19.911], [0.603, 3.994, 13.629], [0.273, 5.06, 20.328], [1.527, 8.583, 18.774], [2.004, 1.669, 16.514], [7.893, 9.942, 14.54], [0.256, 10.32, 18.39], [3.474, 2.6, 11.584], [4.574, 2.276, 14.552], [5.706, 0.983, 12.108], [4.095, 0.302, 16.129], [1.304, 1.81, 14.369], [5.269, 9.925, 14.109], [7.489, 5.08, 9.974], [2.991, 9.064, 12.866], [0.974, 5.012, 11.834], [5.841, 5.66, 13.439], [8.913, 4.046, 16.152], [6.605, 7.572, 14.292], [0.252, 6.852, 18.367], [8.088, 5.714, 17.219], [2.759, 6.875, 18.322], [6.692, 4.032, 15.243]]}, "structure_after_r2SCAN": {"cell_angstrom": [10.5, 10.5, 29.0], "elements": "O Si O O Si Si O O O O O Si O Si O Si O O Si O O O O Si Si O Si O Si O Si O O O Si Si O O Si O O O Si O Si O Si Si Si O O O Si Si O O O Si O O O O O O O Si O O O O O O O O O Hf Hf O O O O O O O O Hf O O O O O O O Hf O O O O O O Hf Hf O O O O Hf O Hf Hf O O O Hf Hf O O O O Hf O O O Hf O Hf O O O Hf Hf Hf O Hf O Hf O Hf Hf Hf Hf O O Hf O O O O O Pr Pr Pr O Sr Pr Pr Sr Pr O O O O O", "tags": "1000001100100110001011011011110010101011100100010011000011100010000010102122111222221221122212122111122111111221111212211121222222222211112211111111111111111111111", "positions_angstrom": [[8.559, 9.402, 9.412], [5.124, 1.172, 6.032], [5.323, 3.706, 8.37], [8.865, 1.651, 5.734], [7.66, 2.62, 6.253], [10.136, 1.412, 6.705], [8.574, 0.805, 12.255], [3.37, 0.534, 10.212], [8.237, 4.099, 6.001], [4.528, 6.225, 8.376], [1.181, 2.222, 10.144], [8.641, 9.618, 7.861], [7.549, 8.554, 5.01], [5.813, 9.563, 14.662], [6.988, 7.046, 11.738], [0.167, 6.698, 8.396], [8.772, 8.165, 7.159], [3.753, 8.69, 8.836], [2.776, 9.903, 9.191], [9.89, 0.076, 7.583], [9.252, 1.243, 9.968], [4.76, 8.628, 11.635], [0.75, 8.021, 7.599], [0.503, 8.421, 10.9], [2.32, 1.491, 11.039], [2.434, 0.303, 7.895], [6.263, 8.367, 11.11], [7.051, 9.81, 11.225], [3.844, 4.215, 11.291], [3.283, 4.417, 9.761], [5.025, 7.752, 8.42], [9.002, 6.321, 5.191], [6.264, 1.902, 10.056], [10.246, 2.674, 7.733], [8.252, 0.695, 13.835], [6.013, 2.256, 8.566], [3.034, 5.194, 12.262], [3.163, 4.462, 6.972], [10.136, 2.522, 9.498], [5.441, 4.295, 11.442], [9.839, 9.347, 11.466], [3.552, 1.296, 5.651], [1.809, 5.321, 6.67], [1.869, 0.651, 12.331], [9.44, 5.14, 6.219], [1.423, 5.681, 8.223], [2.34, 0.419, 6.285], [6.482, 3.212, 14.772], [8.935, 7.883, 5.551], [7.305, 10.165, 7.137], [1.473, 9.28, 9.923], [9.498, 0.904, 14.824], [4.047, 4.688, 8.364], [1.264, 8.144, 6.05], [5.156, 1.198, 7.669], [0.493, 4.634, 5.95], [6.206, 7.849, 9.495], [8.664, 10.361, 10.822], [9.719, 3.953, 10.167], [9.471, 5.82, 7.697], [0.996, 1.225, 5.88], [10.416, 8.448, 5.146], [1.255, 7.664, 12.113], [2.024, 6.709, 5.804], [6.22, 2.295, 5.541], [6.49, 9.203, 6.089], [7.465, 2.416, 7.857], [5.609, 8.139, 6.944], [10.42, 7.093, 9.958], [2.268, 9.375, 5.763], [7.254, 2.052, 13.884], [5.518, 10.246, 5.354], [4.491, 6.419, 23.594], [0.33, 2.98, 19.852], [6.975, 11.667, 21.826], [8.45, 4.668, 23.213], [9.58, 8.127, 19.554], [2.799, 4.804, 17.987], [2.817, 11.514, 17.934], [1.725, 4.664, 21.827], [4.493, 9.916, 23.59], [6.972, 4.669, 21.831], [9.698, 4.676, 21.626], [4.493, 2.918, 23.591], [8.378, 6.494, 19.387], [5.86, 6.419, 22.121], [4.451, 11.67, 21.634], [3.052, 2.925, 19.599], [2.358, 10.628, 14.995], [1.726, 8.164, 21.83], [2.051, 2.912, 23.641], [9.745, 2.92, 23.579], [5.384, 11.762, 18.069], [0.612, 6.415, 22.112], [3.032, 9.866, 19.829], [7.305, 9.919, 23.642], [2.05, 6.412, 23.642], [8.324, 2.914, 19.755], [5.856, 8.119, 18.123], [8.332, 9.608, 19.19], [1.644, 2.959, 18.076], [0.615, 9.914, 22.11], [4.447, 8.17, 21.635], [5.591, 6.395, 19.986], [5.587, 9.967, 19.915], [6.402, 2.694, 16.271], [6.811, 2.916, 18.283], [5.809, 10.01, 16.201], [6.618, 10.089, 18.091], [0.616, 2.914, 22.11], [7.306, 2.917, 23.641], [7.937, 11.691, 17.995], [3.085, 6.461, 19.876], [9.426, 11.645, 19.411], [4.23, 4.698, 19.514], [2.051, 9.916, 23.641], [0.271, 4.778, 17.812], [6.974, 8.167, 21.831], [1.728, 11.665, 21.824], [1.717, 6.449, 18.423], [8.149, 4.462, 17.783], [5.585, 4.711, 18.0], [9.744, 6.42, 23.587], [9.483, 4.592, 19.44], [9.746, 9.916, 23.582], [8.451, 8.166, 23.214], [4.446, 4.673, 21.636], [9.698, 8.169, 21.625], [7.304, 6.417, 23.644], [3.196, 4.664, 23.22], [8.452, 11.666, 23.211], [5.863, 2.917, 22.119], [9.701, 11.668, 21.625], [3.198, 11.664, 23.217], [0.327, 9.898, 19.972], [6.872, 6.314, 18.041], [5.57, 2.954, 19.983], [4.32, 8.131, 19.513], [3.197, 8.164, 23.22], [5.864, 9.918, 22.119], [4.092, 11.668, 19.593], [0.077, 4.38, 13.807], [0.386, 6.353, 19.982], [1.641, 9.875, 18.359], [1.999, 2.797, 16.122], [7.341, 9.887, 14.213], [0.33, 11.622, 18.019], [3.354, 2.652, 11.647], [4.987, 3.16, 14.143], [5.624, 1.603, 12.133], [4.09, 1.458, 15.893], [0.942, 1.813, 14.292], [4.874, 10.696, 13.881], [7.364, 5.288, 10.074], [3.162, 9.074, 13.407], [0.73, 5.265, 11.886], [5.566, 5.998, 13.414], [9.275, 5.19, 15.748], [5.081, 8.211, 14.339], [0.343, 8.122, 17.991], [7.879, 6.863, 16.452], [2.874, 8.145, 17.969], [7.261, 4.612, 14.613]]}, "notes_on_the_results": {"known_limit": "Where our DFT code holds a lanthanide's 4f shell in the core, it uses pslibrary's PAW files with an added f projector. That projector was set by agreement with VASP, so a repeat in VASP isn't wholly independent. "}, "run_times": ["melt and quench of 2 cells with the learned potential PET-MAD, 64 runs (163 atoms): 2,326 to 5,967 s each on 4 vCPUs (AMD EPYC, Intel Xeon).", "r²SCAN relaxation in our DFT code, 128 runs (163 atoms): 181 to 1,067 s each on 16 vCPUs (AMD EPYC, Intel Xeon).", "HSE06 single point in our DFT code, 4 runs (163 atoms): 485 to 1,467 s each on 16 vCPUs (AMD EPYC, Intel Xeon)."]}